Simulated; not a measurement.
{"material": "amorphous Y₀.₈Al₀.₂O₁.₅ on Si₃Ge", "family": "amorphous insulators on silicon, germanium and other cubic channels", "design": {"channel": "Si3Ge", "host": "Y", "guest": "Al", "share": 0.2, "nitrogen": 0}, "what": "one periodic stack of amorphous Y₀.₈Al₀.₂O₁.₅ and Si₃Ge(001), with two interfaces", "formula": "Al9Y37Ge24O85Si64", "method": "A stack is periodic, with two abrupt interfaces on Si₃Ge(001), and has no native oxide, interlayer, hydrogen or fixed charge. The insulator has just enough extra anions to take the electrons of the faces' cut bonds. The channel is an unstrained, ordered cell of eight atoms, and not a random alloy. The insulator was melted and quenched between the faces by the learned potential PET-MAD, with every mass set to 25 u, under restraints that keep the channel whole, its back bonds free of anions, the anions apart and the film unpolarised. Then r²SCAN relaxed it for up to about eight steps at one k-point, with the channel's inner planes held, and lined up the two sides by the potentials at their atoms. The insulator's edges are medians over 6 cells of the glass alone, which PET-MAD quenched and r²SCAN relaxed. They are from PBE0 with 1/ε∞ of exact exchange, in one snapshot of PET-MAD's zero-point and 300 K vibrations. The channel's edges are HSE06's at r²SCAN's lattice, with the valence edge raised as spin–orbit coupling raises r²SCAN's. The code is our DFT code, but for the channel's lattice and spin–orbit shift and the glass's ε∞, which are VASP's.", "check_against_measurements": {"summary": "This method failed its check, against internal photoemission from one group on 12 channels and photoemission from seven groups on silicon. Between channels, a change in the insulator's conduction edge over the channel's valence edge was 0.68 eV off (root mean square), where 0.5 was allowed and predicting no change gives 0.70. A change of insulator was 0.69 eV off for electrons, against 0.64, and 0.87 for holes, against 0.92. Without silica, both were about twice as far off as predicting no change. Against internal photoemission, the conduction edges of insulators other than silica lay 0.5 eV too low on silicon, on average, and 0.5 eV too high on germanium. Barriers for holes were 0.7 eV too high on average, and Al₂O₃'s and HfO₂'s on silicon 0.9 to 2.3 eV too high. Nine of the alloy channels weren't compared, SiGe among them. The channel's gap, which the barrier for electrons subtracts, is unchecked, as are the density, the permittivity and the bonds.", "properties": {}}, "caveats": ["The potential feels no long-range field, and it sets where the ions near the interface end up, and so the interface's dipole. Melting eight pairs again in r²SCAN moved their mean barriers by up to 0.7 eV, and the standard errors leave that out.", "A stack has a gap if r²SCAN gives it over 0.3 eV at its one k-point. The others are averaged in, and the mean is unsound if they are the majority.", "By our own rule, a cell is partly crystallised if its cations' strongest Bragg peak is over half a perfect crystal's. Glassy ones have 0.15 to 0.4 of it, and some lie between.", "The hybrid's gaps of these glasses can miss those of real films by about 2 eV either way. Silica's is 9.9 eV against a measured 8.9 (Afanas'ev and Stesmans, 2000)."], "against_photoemission": "This very pair wasn't compared. In the check's Y₂O₃ on Si, the insulator's conduction edge over the channel's valence edge is 0.13 eV below the median of 2 series of measurements (whose values span 0.4 eV), and the barrier for holes is 0.14 eV below the median of 2 series of measurements (whose values span 0.8 eV). This design may miss by another amount.", "this_stack": {"electron_barrier_ev": 2.031, "hole_barrier_ev": 3.151, "r2scan_gap_at_one_k_point_ev": 1.157}, "mean_of_all_stacks": {"electron_barrier_ev": 2.164, "hole_barrier_ev": 3.016, "percent_with_a_gap": 90.0}, "partly_crystallised": false, "strongest_bragg_peak_of_the_cations": 0.229, "mean_atom_of_the_channel_faces": {"bonds_to_insulator_anions": 2.062, "bonds_to_insulator_cations": 0.0, "bonds_along_the_face": 0.0, "share_with_under_four_bonds": 0.0}, "largest_force_left_ev_angstrom": 0.057, "quench_ps": 13.8, "structure_from_learned_potential": {"lattice_angstrom": [[10.99, 0.0, 0.0], [0.0, 10.99, 0.0], [0.0, 0.0, 30.763]], "sites_fractional": [["Si", 0.9552, 0.9785, 0.4565], ["Si", 0.2657, 0.2769, 0.4465], ["Si", 0.0061, 0.5311, 0.4526], ["Si", 0.2256, 0.7221, 0.4469], ["Si", 0.5196, 0.024, 0.4499], ["Si", 0.7161, 0.2393, 0.4458], ["Si", 0.4626, 0.4876, 0.4436], ["Si", 0.7551, 0.7629, 0.4411], ["Ge", 0.1112, 0.3784, 0.4066], ["Si", 0.3744, 0.1297, 0.4053], ["Ge", 0.1141, 0.8786, 0.4101], ["Si", 0.3597, 0.6238, 0.3984], ["Ge", 0.6101, 0.3774, 0.4012], ["Si", 0.8682, 0.1272, 0.407], ["Ge", 0.6124, 0.8776, 0.4016], ["Si", 0.8747, 0.6263, 0.4014], ["Si", 0.9956, 0.2468, 0.3601], ["Ge", 0.2471, 0.9999, 0.361], ["Si", 0.9999, 0.7532, 0.3584], ["Ge", 0.2401, 0.493, 0.3558], ["Si", 0.4947, 0.2458, 0.3565], ["Ge", 0.7501, 0.0014, 0.3577], ["Si", 0.4936, 0.7462, 0.357], ["Ge", 0.7485, 0.4989, 0.3575], ["Si", 0.1236, 0.1264, 0.3126], ["Si", 0.3764, 0.3736, 0.3126], ["Si", 0.1236, 0.6264, 0.3126], ["Si", 0.3764, 0.8736, 0.3126], ["Si", 0.6236, 0.1264, 0.3126], ["Si", 0.8764, 0.3736, 0.3126], ["Si", 0.6236, 0.6264, 0.3126], ["Si", 0.8764, 0.8736, 0.3126], ["Si", 0.9986, 0.0014, 0.2689], ["Si", 0.2514, 0.2486, 0.2689], ["Si", 0.9986, 0.5014, 0.2689], ["Si", 0.2514, 0.7486, 0.2689], ["Si", 0.4986, 0.0014, 0.2689], ["Si", 0.7514, 0.2486, 0.2689], ["Si", 0.4986, 0.5014, 0.2689], ["Si", 0.7514, 0.7486, 0.2689], ["Ge", 0.1236, 0.3736, 0.2243], ["Si", 0.3764, 0.1264, 0.2243], ["Ge", 0.1236, 0.8736, 0.2243], ["Si", 0.3764, 0.6264, 0.2243], ["Ge", 0.6236, 0.3736, 0.2243], ["Si", 0.8764, 0.1264, 0.2243], ["Ge", 0.6236, 0.8736, 0.2243], ["Si", 0.8764, 0.6264, 0.2243], ["Si", 0.9986, 0.2486, 0.1786], ["Ge", 0.2514, 0.0014, 0.1786], ["Si", 0.9986, 0.7486, 0.1786], ["Ge", 0.2514, 0.5014, 0.1786], ["Si", 0.4986, 0.2486, 0.1786], ["Ge", 0.7514, 0.0014, 0.1786], ["Si", 0.4986, 0.7486, 0.1786], ["Ge", 0.7514, 0.5014, 0.1786], ["Si", 0.1236, 0.1264, 0.134], ["Si", 0.3764, 0.3736, 0.134], ["Si", 0.1236, 0.6264, 0.134], ["Si", 0.3764, 0.8736, 0.134], ["Si", 0.6236, 0.1264, 0.134], ["Si", 0.8764, 0.3736, 0.134], ["Si", 0.6236, 0.6264, 0.134], ["Si", 0.8764, 0.8736, 0.134], ["Si", 0.0059, 0.9972, 0.0891], ["Si", 0.2562, 0.2468, 0.0887], ["Si", 0.9995, 0.5051, 0.0883], ["Si", 0.2473, 0.7546, 0.0911], ["Si", 0.506, 0.9951, 0.0896], ["Si", 0.7506, 0.2497, 0.092], ["Si", 0.4984, 0.5007, 0.0887], ["Si", 0.7574, 0.7467, 0.0864], ["Ge", 0.1287, 0.3774, 0.045], ["Si", 0.3871, 0.1204, 0.0452], ["Ge", 0.1106, 0.8534, 0.0417], ["Si", 0.3736, 0.635, 0.0464], ["Ge", 0.624, 0.3663, 0.0454], ["Si", 0.8813, 0.1334, 0.0486], ["Ge", 0.6279, 0.8681, 0.0404], ["Si", 0.891, 0.6346, 0.0381], ["Si", 0.9862, 0.2691, 0.0028], ["Ge", 0.2714, 0.9758, 0.0022], ["Si", 0.9948, 0.6965, 0.9707], ["Ge", 0.2336, 0.5305, 0.998], ["Si", 0.5252, 0.2221, 0.9984], ["Ge", 0.7513, 0.0234, 1.0], ["Si", 0.4781, 0.7604, 0.9971], ["Ge", 0.7692, 0.479, 0.0005], ["O", 0.7732, 0.732, 0.8419], ["O", 0.1498, 0.3425, 0.6364], ["Al", 0.2896, 0.1169, 0.8495], ["Y", 0.6609, 0.9154, 0.8229], ["O", 0.3684, 0.3809, 0.4604], ["O", 0.3144, 0.224, 0.5689], ["Y", 0.9844, 0.2363, 0.6346], ["O", 0.9349, 0.8155, 0.7646], ["O", 0.5117, 0.6878, 0.9524], ["O", 0.0775, 0.6461, 0.8451], ["O", 0.3045, 0.4755, 0.9489], ["O", 0.3085, 0.425, 0.7218], ["Al", 0.1736, 0.0147, 0.6901], ["Y", 0.2448, 0.264, 0.9321], ["O", 0.6627, 0.2527, 0.6728], ["O", 0.626, 0.9173, 0.8969], ["O", 0.6606, 0.8636, 0.5744], ["O", 0.4613, 0.0594, 0.6262], ["Y", 0.312, 0.221, 0.6406], ["O", 0.8965, 0.3755, 0.9825], ["Y", 0.0443, 0.0247, 0.9273], ["Y", 0.8319, 0.8248, 0.9029], ["O", 0.4404, 0.5141, 0.8713], ["O", 0.1167, 0.3918, 0.8945], ["Y", 0.4412, 0.8459, 0.9004], ["O", 0.1419, 0.1371, 0.8736], ["Y", 0.6767, 0.0351, 0.6186], ["O", 0.6993, 0.715, 0.4882], ["O", 0.2577, 0.4502, 0.8128], ["O", 0.2573, 0.593, 0.637], ["Y", 0.4648, 0.3394, 0.8259], ["O", 0.8987, 0.3881, 0.6805], ["Y", 0.0743, 0.9994, 0.5774], ["Y", 0.7153, 0.5135, 0.5153], ["O", 0.6254, 0.1264, 0.4614], ["O", 0.4907, 0.7884, 0.6534], ["O", 0.7788, 0.0021, 0.7708], ["O", 0.8996, 0.1574, 0.7005], ["O", 0.8553, 0.8623, 0.4621], ["Y", 0.824, 0.8162, 0.5398], ["O", 0.6316, 0.1313, 0.9772], ["O", 0.9665, 0.1851, 0.7951], ["Y", 0.3107, 0.7786, 0.6241], ["O", 0.8226, 0.9952, 0.8596], ["O", 0.1594, 0.872, 0.8021], ["O", 0.1266, 0.2856, 0.7351], ["O", 0.0231, 0.8863, 0.8741], ["Al", 0.2906, 0.2464, 0.7448], ["Y", 0.3634, 0.8466, 0.7973], ["O", 0.3896, 0.8709, 0.9774], ["O", 0.0691, 0.0215, 0.7344], ["O", 0.3654, 0.2385, 0.8771], ["O", 0.9921, 0.839, 0.9581], ["O", 0.2645, 0.934, 0.5752], ["O", 0.2989, 0.1221, 0.7043], ["O", 0.4449, 0.3718, 0.6383], ["O", 0.8565, 0.3593, 0.5839], ["O", 0.129, 0.6296, 0.9692], ["Al", 0.0168, 0.1732, 0.7411], ["O", 0.9827, 0.8192, 0.5833], ["O", 0.0234, 0.596, 0.7328], ["O", 0.4836, 0.9616, 0.4965], ["O", 0.2877, 0.681, 0.7596], ["Y", 0.4106, 0.055, 0.5581], ["O", 0.4597, 0.2925, 0.9589], ["O", 0.4601, 0.2576, 0.7512], ["O", 0.9115, 0.6356, 0.9321], ["O", 0.4827, 0.5082, 0.7734], ["Y", 0.7891, 0.2934, 0.8207], ["Y", 0.6473, 0.3561, 0.612], ["Y", 0.1334, 0.4836, 0.6843], ["O", 0.5029, 0.9534, 0.7624], ["O", 0.9567, 0.0131, 0.5088], ["Y", 0.9196, 0.6274, 0.8005], ["O", 0.0502, 0.2059, 0.5615], ["Y", 0.9113, 0.4328, 0.9073], ["O", 0.655, 0.5229, 0.664], ["O", 0.3096, 0.7591, 0.487], ["O", 0.5897, 0.5031, 0.5703], ["O", 0.8263, 0.0104, 0.9483], ["O", 0.9924, 0.5995, 0.6373], ["O", 0.1167, 0.6283, 0.4628], ["O", 0.7526, 0.5862, 0.7622], ["O", 0.6557, 0.1833, 0.572], ["O", 0.6261, 0.1495, 0.8275], ["O", 0.2665, 0.1915, 0.7989], ["Y", 0.1164, 0.7786, 0.7363], ["O", 0.5225, 0.556, 0.485], ["Y", 0.6174, 0.5985, 0.8171], ["Y", 0.4868, 0.7495, 0.5122], ["O", 0.6647, 0.9983, 0.6888], ["Y", 0.8523, 0.9303, 0.7098], ["Al", 0.1817, 0.2825, 0.5425], ["O", 0.2061, 0.2222, 0.49], ["Y", 0.8446, 0.194, 0.5425], ["O", 0.0531, 0.2067, 0.9619], ["Al", 0.323, 0.5285, 0.768], ["Y", 0.6273, 0.6822, 0.6171], ["Y", 0.1054, 0.313, 0.8266], ["Al", 0.7959, 0.2827, 0.7024], ["O", 0.4272, 0.685, 0.5743], ["O", 0.2765, 0.7542, 0.8747], ["O", 0.0268, 0.8513, 0.6736], ["O", 0.2358, 0.0468, 0.9515], ["Y", 0.9664, 0.9795, 0.8096], ["O", 0.9342, 0.5072, 0.498], ["O", 0.7589, 0.3119, 0.4894], ["Y", 0.354, 0.4936, 0.5874], ["O", 0.6441, 0.4155, 0.8419], ["O", 0.3693, 0.9815, 0.8528], ["Y", 0.5229, 0.4139, 0.7086], ["Y", 0.5126, 0.4852, 0.9335], ["Al", 0.9543, 0.7563, 0.6357], ["Y", 0.2397, 0.5523, 0.8781], ["O", 0.1779, 0.4414, 0.5514], ["O", 0.874, 0.0723, 0.6014], ["Y", 0.8311, 0.5759, 0.6971], ["O", 0.1297, 0.0865, 0.6412], ["O", 0.9296, 0.4353, 0.8325], ["Y", 0.6992, 0.1125, 0.9005], ["O", 0.81, 0.6315, 0.5637], ["O", 0.711, 0.4842, 0.9465], ["O", 0.8029, 0.7575, 0.6588], ["O", 0.5147, 0.7703, 0.8329], ["O", 0.8258, 0.2601, 0.891], ["Al", 0.135, 0.792, 0.8518], ["Y", 0.9871, 0.5112, 0.5722], ["Y", 0.4641, 0.9497, 0.6908], ["O", 0.2657, 0.882, 0.6902], ["O", 0.7263, 0.3008, 0.7523], ["Y", 0.6188, 0.1242, 0.7529]]}, "structure_after_r2scan": {"lattice_angstrom": [[10.99, 0.0, 0.0], [0.0, 10.99, 0.0], [0.0, 0.0, 30.763]], "sites_fractional": [["Si", 0.9566, 0.9782, 0.4555], ["Si", 0.2684, 0.277, 0.4466], ["Si", 0.0082, 0.5304, 0.4515], ["Si", 0.227, 0.7203, 0.4466], ["Si", 0.5217, 0.0211, 0.4499], ["Si", 0.7157, 0.2379, 0.4459], ["Si", 0.465, 0.4865, 0.443], ["Si", 0.7559, 0.7647, 0.4422], ["Ge", 0.1128, 0.3771, 0.4067], ["Si", 0.3757, 0.1285, 0.4059], ["Ge", 0.1152, 0.8781, 0.4104], ["Si", 0.3614, 0.6236, 0.3984], ["Ge", 0.6114, 0.3763, 0.4011], ["Si", 0.8687, 0.128, 0.4071], ["Ge", 0.6128, 0.8758, 0.4018], ["Si", 0.8744, 0.6275, 0.402], ["Si", 0.9961, 0.2469, 0.3596], ["Ge", 0.2477, 1.0, 0.3608], ["Si", 0.0002, 0.7536, 0.3584], ["Ge", 0.241, 0.4933, 0.3557], ["Si", 0.4946, 0.2451, 0.3564], ["Ge", 0.7505, 0.0013, 0.3578], ["Si", 0.4936, 0.7458, 0.3567], ["Ge", 0.7493, 0.4995, 0.3574], ["Si", 0.1236, 0.1264, 0.3126], ["Si", 0.3764, 0.3736, 0.3126], ["Si", 0.1236, 0.6264, 0.3126], ["Si", 0.3764, 0.8736, 0.3126], ["Si", 0.6236, 0.1264, 0.3126], ["Si", 0.8764, 0.3736, 0.3126], ["Si", 0.6236, 0.6264, 0.3126], ["Si", 0.8764, 0.8736, 0.3126], ["Si", 0.9986, 0.0014, 0.2689], ["Si", 0.2514, 0.2486, 0.2689], ["Si", 0.9986, 0.5014, 0.2689], ["Si", 0.2514, 0.7486, 0.2689], ["Si", 0.4986, 0.0014, 0.2689], ["Si", 0.7514, 0.2486, 0.2689], ["Si", 0.4986, 0.5014, 0.2689], ["Si", 0.7514, 0.7486, 0.2689], ["Ge", 0.1236, 0.3736, 0.2243], ["Si", 0.3764, 0.1264, 0.2243], ["Ge", 0.1236, 0.8736, 0.2243], ["Si", 0.3764, 0.6264, 0.2243], ["Ge", 0.6236, 0.3736, 0.2243], ["Si", 0.8764, 0.1264, 0.2243], ["Ge", 0.6236, 0.8736, 0.2243], ["Si", 0.8764, 0.6264, 0.2243], ["Si", 0.9986, 0.2486, 0.1786], ["Ge", 0.2514, 0.0014, 0.1786], ["Si", 0.9986, 0.7486, 0.1786], ["Ge", 0.2514, 0.5014, 0.1786], ["Si", 0.4986, 0.2486, 0.1786], ["Ge", 0.7514, 0.0014, 0.1786], ["Si", 0.4986, 0.7486, 0.1786], ["Ge", 0.7514, 0.5014, 0.1786], ["Si", 0.1236, 0.1264, 0.134], ["Si", 0.3764, 0.3736, 0.134], ["Si", 0.1236, 0.6264, 0.134], ["Si", 0.3764, 0.8736, 0.134], ["Si", 0.6236, 0.1264, 0.134], ["Si", 0.8764, 0.3736, 0.134], ["Si", 0.6236, 0.6264, 0.134], ["Si", 0.8764, 0.8736, 0.134], ["Si", 0.0071, 0.9962, 0.0895], ["Si", 0.2572, 0.2456, 0.0891], ["Si", 0.0002, 0.5026, 0.0886], ["Si", 0.247, 0.7546, 0.0915], ["Si", 0.5069, 0.9934, 0.0898], ["Si", 0.7507, 0.2493, 0.092], ["Si", 0.4994, 0.4986, 0.089], ["Si", 0.7577, 0.7457, 0.0866], ["Ge", 0.1288, 0.3734, 0.0452], ["Si", 0.3856, 0.117, 0.0457], ["Ge", 0.108, 0.8509, 0.0419], ["Si", 0.372, 0.6311, 0.0477], ["Ge", 0.6221, 0.3636, 0.0451], ["Si", 0.8817, 0.1312, 0.0493], ["Ge", 0.6282, 0.8663, 0.0401], ["Si", 0.8896, 0.6299, 0.0387], ["Si", 0.9853, 0.2657, 0.003], ["Ge", 0.2693, 0.9722, 0.0036], ["Si", 0.9926, 0.6883, 0.9723], ["Ge", 0.2327, 0.5266, 0.9992], ["Si", 0.5237, 0.2177, 0.9997], ["Ge", 0.75, 0.0238, 0.0009], ["Si", 0.4747, 0.7575, 0.9989], ["Ge", 0.7686, 0.4747, 0.0003], ["O", 0.7753, 0.7189, 0.8431], ["O", 0.1569, 0.3294, 0.6383], ["Al", 0.2904, 0.1051, 0.8507], ["Y", 0.667, 0.8968, 0.8246], ["O", 0.3694, 0.3821, 0.4608], ["O", 0.3221, 0.2192, 0.5696], ["Y", 0.9886, 0.2244, 0.6335], ["O", 0.9385, 0.8061, 0.7673], ["O", 0.5101, 0.6828, 0.9547], ["O", 0.0801, 0.6344, 0.8457], ["O", 0.3011, 0.4696, 0.9501], ["O", 0.3114, 0.4142, 0.7231], ["Al", 0.1784, 0.0047, 0.691], ["Y", 0.2446, 0.2555, 0.9338], ["O", 0.7054, 0.2249, 0.6594], ["O", 0.6289, 0.9062, 0.8975], ["O", 0.6631, 0.8559, 0.5771], ["O", 0.4695, 0.0549, 0.6291], ["Y", 0.3182, 0.209, 0.6417], ["O", 0.8953, 0.3713, 0.9825], ["Y", 0.0412, 0.0183, 0.9277], ["Y", 0.8342, 0.8136, 0.9047], ["O", 0.445, 0.5009, 0.8734], ["O", 0.1173, 0.3812, 0.8945], ["Y", 0.4437, 0.8352, 0.9016], ["O", 0.14, 0.1238, 0.8728], ["Y", 0.6856, 0.0411, 0.6219], ["O", 0.7014, 0.7168, 0.4895], ["O", 0.2632, 0.4377, 0.814], ["O", 0.2557, 0.5861, 0.6399], ["Y", 0.4638, 0.3284, 0.8275], ["O", 0.9136, 0.3758, 0.6834], ["Y", 0.0859, 0.9924, 0.5756], ["Y", 0.7212, 0.5135, 0.5137], ["O", 0.6271, 0.1237, 0.462], ["O", 0.4931, 0.7738, 0.6543], ["O", 0.7817, 0.9903, 0.773], ["O", 0.9095, 0.1419, 0.7014], ["O", 0.8554, 0.8646, 0.4628], ["Y", 0.8266, 0.8171, 0.5418], ["O", 0.6303, 0.1286, 0.9773], ["O", 0.9671, 0.175, 0.7951], ["Y", 0.3133, 0.7707, 0.6244], ["O", 0.826, 0.9832, 0.8611], ["O", 0.1623, 0.861, 0.8041], ["O", 0.1306, 0.2773, 0.7385], ["O", 0.0249, 0.8741, 0.8757], ["Al", 0.2945, 0.2369, 0.7458], ["Y", 0.3652, 0.8342, 0.7992], ["O", 0.3862, 0.8666, 0.9784], ["O", 0.0778, 0.0104, 0.7364], ["O", 0.3633, 0.2275, 0.8787], ["O", 0.9864, 0.8307, 0.959], ["O", 0.2791, 0.9318, 0.5761], ["O", 0.3003, 0.1135, 0.7054], ["O", 0.4528, 0.3607, 0.6402], ["O", 0.8605, 0.3513, 0.5826], ["O", 0.1288, 0.6263, 0.971], ["Al", 0.0237, 0.1614, 0.7419], ["O", 0.9895, 0.8152, 0.5853], ["O", 0.0248, 0.5859, 0.7344], ["O", 0.487, 0.9575, 0.4966], ["O", 0.2885, 0.6699, 0.7618], ["Y", 0.43, 0.0551, 0.5592], ["O", 0.455, 0.2863, 0.9603], ["O", 0.4639, 0.2473, 0.7514], ["O", 0.9129, 0.6248, 0.933], ["O", 0.4845, 0.5004, 0.7742], ["Y", 0.791, 0.2853, 0.8181], ["Y", 0.6473, 0.3492, 0.6093], ["Y", 0.1317, 0.4687, 0.6864], ["O", 0.5056, 0.9372, 0.7635], ["O", 0.9647, 0.0123, 0.5079], ["Y", 0.9223, 0.6169, 0.8009], ["O", 0.0575, 0.198, 0.5624], ["Y", 0.9132, 0.4228, 0.9064], ["O", 0.6624, 0.5049, 0.6645], ["O", 0.3102, 0.7569, 0.4871], ["O", 0.6027, 0.5066, 0.5702], ["O", 0.8255, 0.0059, 0.9496], ["O", 0.9922, 0.589, 0.6379], ["O", 0.1193, 0.6257, 0.463], ["O", 0.7548, 0.5736, 0.7626], ["O", 0.6503, 0.1718, 0.569], ["O", 0.6285, 0.1408, 0.8283], ["O", 0.2733, 0.1813, 0.8002], ["Y", 0.1193, 0.7685, 0.7377], ["O", 0.5271, 0.5542, 0.4844], ["Y", 0.62, 0.5865, 0.8182], ["Y", 0.4851, 0.7427, 0.5136], ["O", 0.6675, 0.9878, 0.6917], ["Y", 0.8552, 0.9183, 0.7117], ["Al", 0.1878, 0.2763, 0.5435], ["O", 0.2097, 0.2224, 0.4903], ["Y", 0.8482, 0.1867, 0.5411], ["O", 0.0495, 0.203, 0.9615], ["Al", 0.3245, 0.5177, 0.7688], ["Y", 0.6342, 0.6753, 0.6173], ["Y", 0.1076, 0.3011, 0.8268], ["Al", 0.8055, 0.2663, 0.7001], ["O", 0.4222, 0.6724, 0.575], ["O", 0.2791, 0.742, 0.8757], ["O", 0.0263, 0.8379, 0.6765], ["O", 0.2307, 0.0423, 0.9529], ["Y", 0.9716, 0.9702, 0.8113], ["O", 0.9381, 0.5012, 0.497], ["O", 0.7579, 0.3092, 0.49], ["Y", 0.349, 0.4851, 0.5912], ["O", 0.6461, 0.4029, 0.8395], ["O", 0.3716, 0.9707, 0.8544], ["Y", 0.5292, 0.4068, 0.7117], ["Y", 0.5102, 0.4793, 0.9369], ["Al", 0.9574, 0.747, 0.6366], ["Y", 0.2425, 0.5404, 0.8785], ["O", 0.1796, 0.4346, 0.5537], ["O", 0.8788, 0.0643, 0.5987], ["Y", 0.8357, 0.5622, 0.697], ["O", 0.133, 0.073, 0.6415], ["O", 0.9312, 0.4244, 0.8318], ["Y", 0.7021, 0.1031, 0.8996], ["O", 0.8194, 0.6301, 0.563], ["O", 0.7089, 0.477, 0.9464], ["O", 0.8051, 0.7454, 0.6596], ["O", 0.5164, 0.7578, 0.8349], ["O", 0.8286, 0.2504, 0.8883], ["Al", 0.1368, 0.7802, 0.8534], ["Y", 0.9877, 0.5059, 0.5716], ["Y", 0.4699, 0.9358, 0.6912], ["O", 0.2697, 0.8721, 0.6907], ["O", 0.7173, 0.2889, 0.7461], ["Y", 0.618, 0.1074, 0.7564]]}, "definitions": "The barrier for holes is the channel's valence edge less the insulator's, and that for electrons is the insulator's conduction edge less the channel's. By our own rule, the glass's valence edge passes over one filled level for every 20 anions, which in oxides usually puts it 0.2 to 0.7 eV under the highest, and with nitrogen can put it further. Its conduction edge passes over up to as many empty levels that are spread over fewer than ten atoms.", "run_times": ["r²SCAN and HSE06 on the channel's crystal in our DFT code (8 atoms): 120 s on 16 vCPUs (Intel Xeon).", "melt, quench and vibrations of the glass with PET-MAD, 6 runs (100 atoms): 1,628 to 1,835 s each on 4 vCPUs (AMD EPYC, Intel Xeon).", "r²SCAN relaxation of the glass in our DFT code, 6 runs (100 atoms): 88 to 340 s each on 16 vCPUs (AMD EPYC, Intel Xeon).", "levels of the glass in our DFT code, once with HSE06 and twice with dielectric-dependent PBE0, 6 runs (100 atoms): 212 to 380 s each on 16 vCPUs (AMD EPYC, Intel Xeon).", "melt and quench of the insulator on the channel with PET-MAD, 10 runs (219 atoms): 680 to 1,261 s each on 16 vCPUs (AMD EPYC, Intel Xeon).", "r²SCAN relaxation of the stack in our DFT code, 10 runs (219 atoms): 130 to 404 s each on 16 vCPUs (AMD EPYC, Intel Xeon)."]}